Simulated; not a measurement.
{"material": "amorphous SiO₂/largely crystalline HfO₂ with an oxide layer of 75% Ba and 25% Ti", "family": "dipole layers between amorphous silica and largely crystalline hafnia", "design": {"dopant": "Ba", "codopant": "Ti", "share": 25}, "added_cations_1e14_per_cm2": {"Ba": 5.44, "Ti": 1.81}, "method": "Learned potentials made this structure. NEP89 quenched the two films, and PET-MAD relaxed them, and then, with every mass set to 25 u, melted the middle of the stack at 5000 K, held it at 3200 K for 4.5 ps, cooled it to 1400 K in 9 ps and then to 100 K, and relaxed it. r²SCAN in our DFT code at 500 eV (PAW, Γ point, dipole correction) then relaxed it for up to 12 steps, towards 0.12 eV/Å. Atoms tagged 0 stayed where the potentials put them, and those tagged 2 moved as one body. The undoped stacks' and crystalline oxides' values were calculated beforehand in our DFT code, with the same PAW files. A threshold shift is the vacuum step of a blank, which is the same stack with a layer of HfO₂, less this stack's.", "check_against_measurements": {"summary": "This method missed its check against measured shifts twice. At first, against the stack with no layer, only three of La, Al, Y, Mg and Sc had the right sign, where four were asked. The blank was brought in after that, and Ti, Ta, Sr and three lanthanides were tried, the last with Y standing in for them in the melt. Differences between layers were then 0.32 V off (root mean square), where 0.25 was allowed and predicting no change gives 0.44. Against the blank, ten of the 11 shifts were too negative, and two of the three measured as positive weren't reproduced. The most negative shift was about twice the largest reported for it, and for the four new elements with negative measured shifts, differences were no better than predicting none. So the check supports a large change's direction, and not its size. Most measured doses are unknown, and two values are inferred from abstracts. The other elements, and the gap, thickness and energy, are unchecked.", "properties": {"threshold shift": {"bar": "missed, with differences between layers 0.32 V off, where 0.25 was allowed and predicting no change gives 0.44, and two of three measured positive shifts not reproduced", "least_change_taken_as_resolved": "0.75 V"}}}, "limits": "There is no silicon channel, gate metal or fixed charge, and the layer was put at the interface by hand. The potentials have no explicit long-range electrostatics. PET-MAD's energies favour large dipoles more than r²SCAN's do, so it probably exaggerates differences between layers. The slab's free faces can set its gap. The melt's height is fixed by an assumed volume for each oxide, which the added thickness mostly repeats.", "zero_of_the_shifts": "The blank only adds HfO₂ to HfO₂, which should shift nothing, yet its vacuum step lies 0.26 ± 0.05 V from that of the stack with no layer, for an unknown cause. So the zero of these shifts is unsure by about that much, and those from the blank were mostly more negative than the measured ones.", "cells": 127, "threshold_shift_V": {"mean": -1.033, "standard_error": 0.081}, "added_thickness_angstrom": {"mean": 2.96, "standard_error": 0.024}, "slab_gap_r2SCAN_plus_HSE06_opening_eV": {"mean": 4.473, "standard_error": 0.095}, "energy_per_cation_from_crystalline_oxide_eV": {"mean": -1.237, "standard_error": 0.03}, "single_cells_shifts_V": [-1.39, -1.68, -2.54, -0.9, -1.01, -1.19, -1.08, -0.34, -0.8, -1.37, -1.94, -1.38, -1.12, -4.01, -0.73, -1.36, -1.04, -1.1, 1.38, 1.09, -0.99, -1.65, 1.43, -1.07, -0.62, -1.0, -1.29, -0.87, -0.68, -1.2, -1.11, -2.68, -1.18, 0.45, 0.08, -1.82, -2.17, -1.74, -1.03, -0.8, -1.52, -2.78, -0.5, -0.39, -1.74, -0.79, 1.06, -0.7, 0.16, -1.18, -0.73, -0.97, -0.58, 0.18, 0.14, -1.34, -0.63, -1.57, -1.46, -0.59, -0.69, -1.05, -1.52, -0.7, -0.75, -0.63, -0.25, -1.33, -0.33, -0.59, -1.28, -0.71, -0.19, -0.98, -1.48, -0.61, -1.09, -1.88, -0.39, -0.66, -1.6, -1.04, -1.19, -0.89, -0.53, -0.52, 0.36, -2.59, -1.71, -0.89, -1.33, 0.96, -1.85, -0.81, -1.35, -0.17, -0.7, -1.61, -2.87, -1.35, -2.3, -0.06, -2.57, 0.3, -1.99, -1.63, -3.13, -2.04, -2.57, -1.83, -1.77, -1.6, -0.61, 0.37, -0.24, -1.36, -3.65, -0.12, -0.59, -0.32, -0.54, -0.56, -1.83, -1.5, -0.7, -0.42, -0.67], "report": "Means over 127 cells, each ± its standard error. Learned potentials melted, quenched and relaxed them, and r²SCAN relaxed their middles further.\nLeft out: 1 because an atom of the melt reached an outer face.\nThreshold shift from the blank: −1.03 ± 0.08 V. Single cells scatter by 0.91 V, with quartiles of −1.52, −1.01 and −0.59 V.\nThat is a dipole of −0.38 ± 0.03 D for each added cation, counted positive where the hafnia's side is positive.\nFrom the stack with no layer, the shift would be −0.77 ± 0.09 V. The check against measurements didn't settle which zero is better.\nFormal ionic charges on the same atoms, with no electronic screening, would give −1.14 ± 0.33 V from the blank.\nIn 4 of the cells, HSE06 at fixed atoms moves the shift by −0.03 ± 0.03 V. That isn't included.\nNo measured shift was compared for Ba.\nMeasured with Ti alone, in other stacks: about +0.25 V for 1 nm of its oxide (Maeng et al., Applied Physics Letters 96, 082905, 2010).\nBa: effective coordination number 5.4, with Ba–O bonds of 2.70 Å. Of its oxygens, 49% also bind Si and 52% Hf. Its depths have a standard deviation of 2.0 Å.\nTi: effective coordination number 4.2, with Ti–O bonds of 1.86 Å. Of its oxygens, 29% also bind Si and 56% Hf. Its depths have a standard deviation of 1.9 Å.\nAgainst the stack with no layer, Si–O–Si bridges change by −0.7 ± 0.2 a cell, and oxygens on just one Si by +1.6 ± 0.3. Against the blank, whose HfO₂ itself opens about two bridges, they change by +1.4 ± 0.2 and −2.5 ± 0.3.\nThickness added to the stack with no layer: +2.96 ± 0.02 Å. The melt was held 2.95 Å taller, by an assumed 40.7 Å³ for each added cation with its oxygen, so this thickness mostly repeats an input.\nGap of the whole slab: 4.47 ± 0.10 eV, against 5.09 in the blank. It is r²SCAN's mean of 3.36 eV, plus the 1.12 eV that HSE06 adds in 4 of the cells.\nIn r²SCAN the highest filled state lies 94% on O, with 25% in the two unmelted outer layers. In r²SCAN the lowest empty state lies 58% on Ti, 29% on O, 6% on Hf, with 12% in the two unmelted outer layers. A state's shares are as our DFT code divides it among the atoms, and another division would give other shares.\nEnergy to take in a cation from BaO (space group 225, relaxed in r²SCAN in VASP) and TiO₂ (space group 136, relaxed in r²SCAN in VASP): −1.24 ± 0.03 eV. It includes what the fast quench leaves in the glass.\nr²SCAN's root mean square force on the melted atoms was 0.26 eV/Å before it relaxed them. The largest force left in a cell has a median of 0.11 eV/Å, and is at most 2.28.", "run_times": ["melt and quench of 2 cells with the learned potential PET-MAD, 64 runs (162 atoms): 2,388 to 5,431 s each on 4 vCPUs (AMD EPYC, Intel Xeon).", "r²SCAN relaxation in our DFT code, 127 runs (162 atoms): 102 to 823 s each on 16 vCPUs (AMD EPYC, Intel Xeon).", "HSE06 single point in our DFT code, 4 runs (162 atoms): 502 to 1,070 s each on 16 vCPUs (AMD EPYC, Intel Xeon)."]}